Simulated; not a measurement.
{"material": "amorphous SiO₂/largely crystalline HfO₂ with an oxide layer of 50% Ba and 50% Tl", "family": "dipole layers between amorphous silica and largely crystalline hafnia", "design": {"dopant": "Tl", "codopant": "Ba", "share": 50}, "added_cations_1e14_per_cm2": {"Ba": 3.63, "Tl": 3.63}, "method": "Learned potentials made this structure. NEP89 quenched the two films, and PET-MAD relaxed them, and then, with every mass set to 25 u, melted the middle of the stack at 5000 K, held it at 3200 K for 4.5 ps, cooled it to 1400 K in 9 ps and then to 100 K, and relaxed it. r²SCAN at 500 eV (PAW, Γ point, dipole correction) then relaxed it for up to 12 steps, towards 0.12 eV/Å. Atoms tagged 0 stayed where the potentials put them, and those tagged 2 moved as one body. The undoped stacks' and crystalline oxides' values were calculated beforehand in the DFT code, with the same PAW files. A threshold shift is the vacuum step of a blank, which is the same stack with a layer of HfO₂, less this stack's.", "check_against_measurements": "This method missed its check: for six elements, differences between mean shifts were 0.32 V off, where 0.25 was allowed and predicting no change gives 0.44. That supports a large change's direction, and not its size. The other quantities are unchecked. No measured shift was compared for Ba. No measured shift was compared for Tl.", "limits": "There is no silicon channel, gate metal or fixed charge, and the layer was put at the interface by hand. The potentials have no explicit long-range electrostatics. PET-MAD's energies favour large dipoles more than r²SCAN's do, so it probably exaggerates differences between layers. The slab's free faces can set its gap. The melt's height is fixed by an assumed volume for each oxide, which the added thickness mostly repeats.", "note": "This is one small glass. Its step scatters from glass to glass by 0.6 to 1.2 V, depending on the layer, so only the mean of many is a prediction. A state's shares are as the DFT code divides it among the atoms, and another division would give other shares.", "zero_of_the_shifts": "The blank only adds HfO₂ to HfO₂, which should shift nothing, yet its vacuum step lies 0.26 ± 0.05 V from that of the stack with no layer, for an unknown cause. So the zero of these shifts is unsure by about that much, and those from the blank were mostly more negative than the measured ones.", "threshold_shift_of_all_cells_V": {"mean": -1.198, "standard_error": 0.087, "cells": 123, "mean_from_the_stack_with_no_layer": -0.944}, "r2SCAN": {"vacuum_step_hafnia_less_silica_eV": -0.891, "slab_gap_eV": 3.442, "highest_filled_state_shares": {"Si": 0.01, "O": 0.57, "Hf": 0.02, "Ba": 0.03, "Tl": 0.36}, "lowest_empty_state_shares": {"Si": 0.01, "O": 0.39, "Hf": 0.25, "Ba": 0.04, "Tl": 0.3}, "threshold_shift_V": -0.649, "largest_force_left_eV_per_angstrom": 0.19, "dopants": {"Ba": {"effective_coordination_number": 5.39, "oxygen_bond_angstrom": 2.722, "share_of_its_oxygens_on_Si": 0.63, "share_of_its_oxygens_on_Hf": 0.42}, "Tl": {"effective_coordination_number": 3.47, "oxygen_bond_angstrom": 2.552, "share_of_its_oxygens_on_Si": 0.43, "share_of_its_oxygens_on_Hf": 0.64}}, "Si_O_Si_bridges": 44, "oxygens_on_one_Si": 8, "O_O_bonds": 0}, "structure_from_the_learned_potentials": {"cell_angstrom": [10.5, 10.5, 30.0], "elements": "Si O Si O O O O Si Si Si O Si Si O O O O O Si O O O Si Si O O Si O O Si Si O Si O O O O O Si O O Si O O O O O Si Si O O O O Si Si O O O O O O Si Si O O O O Si O Si O O O Hf Hf O Hf Hf O Hf Hf O O O O O O O O O Hf Hf Hf O O O O O O O Hf Hf Hf Hf O O O O Hf O O O Hf O O Hf O O O O O Hf O O O O O Hf O O O O Hf O Hf Hf Hf Hf O O O O O Hf Ba O Tl O Ba O Tl Tl Ba O Ba Tl O O", "tags": "11111001000011011001110101010110000100111000010100101100000111001011101122211121121121111122211112121112121211111212221211212212111211111211122111111111111111", "positions_angstrom": [[6.305, 6.771, 9.794], [5.563, 9.308, 15.377], [7.771, 2.352, 13.234], [0.405, 10.272, 12.29], [5.149, 1.826, 10.139], [4.228, 0.771, 6.181], [3.615, 0.023, 8.536], [9.903, 6.575, 10.224], [8.544, 1.323, 6.297], [1.654, 8.799, 6.801], [7.317, 7.693, 6.278], [6.32, 3.353, 6.333], [7.801, 8.847, 11.06], [7.342, 3.366, 9.943], [10.498, 6.438, 8.722], [7.733, 8.954, 12.627], [1.943, 5.491, 13.147], [3.289, 8.769, 6.632], [4.272, 9.977, 7.151], [6.42, 8.222, 10.468], [7.554, 10.351, 10.322], [9.917, 5.786, 13.681], [1.027, 1.058, 6.012], [5.847, 2.975, 9.37], [3.034, 5.487, 8.198], [2.697, 3.228, 11.718], [7.544, 6.204, 6.921], [8.969, 7.897, 10.431], [8.376, 9.32, 8.161], [1.384, 9.539, 13.389], [7.75, 4.499, 10.995], [3.107, 3.1, 7.307], [0.102, 6.146, 7.143], [7.594, 2.522, 5.748], [7.888, 10.376, 5.881], [9.147, 5.183, 10.575], [9.104, 5.886, 6.614], [1.35, 9.315, 8.343], [1.693, 2.645, 10.573], [9.885, 0.406, 9.989], [0.569, 6.719, 11.32], [2.081, 4.222, 7.842], [1.308, 1.248, 7.618], [0.946, 4.78, 6.835], [2.177, 1.953, 5.234], [0.31, 2.404, 11.397], [8.712, 1.345, 7.942], [3.156, 4.705, 12.307], [7.343, 9.203, 6.881], [6.665, 4.953, 6.341], [4.38, 4.8, 13.291], [1.139, 9.95, 5.754], [2.954, 9.592, 13.007], [3.94, 5.543, 9.51], [8.544, 0.18, 9.065], [5.803, 9.532, 7.273], [6.145, 2.661, 7.812], [0.892, 7.412, 6.493], [7.179, 6.339, 8.5], [6.68, 5.74, 11.006], [1.53, 3.629, 9.29], [10.086, 0.945, 11.526], [2.012, 0.276, 8.729], [4.918, 3.121, 5.496], [3.243, 5.627, 10.952], [10.025, 1.533, 5.652], [2.06, 1.101, 10.129], [0.64, 6.47, 12.927], [4.965, 4.327, 9.437], [3.613, 2.255, 6.007], [4.776, 6.895, 9.324], [8.775, 1.304, 12.403], [2.048, 9.67, 22.917], [9.054, 7.999, 24.047], [0.315, 5.562, 22.439], [2.368, 4.515, 18.579], [9.034, 2.691, 21.835], [9.06, 2.899, 18.0], [9.064, 4.573, 22.944], [3.848, 5.922, 18.445], [5.568, 8.399, 17.089], [7.305, 6.754, 24.175], [1.852, 7.071, 18.546], [7.337, 1.108, 21.627], [5.553, 1.607, 23.621], [0.285, 1.07, 21.621], [5.507, 9.866, 18.634], [5.55, 7.157, 18.827], [0.224, 1.444, 17.918], [5.435, 4.764, 18.099], [3.796, 0.271, 23.454], [7.297, 0.271, 23.466], [5.552, 8.007, 24.04], [3.826, 9.1, 20.558], [3.824, 3.664, 21.396], [6.386, 1.568, 13.436], [3.5, 1.56, 17.688], [3.807, 9.193, 24.757], [9.048, 9.821, 19.099], [9.055, 1.603, 23.637], [8.976, 7.97, 20.266], [1.878, 2.64, 18.041], [3.824, 0.513, 19.526], [3.815, 5.566, 22.437], [3.724, 6.406, 20.464], [2.054, 1.607, 23.619], [7.381, 6.389, 20.438], [2.043, 7.1, 22.24], [7.31, 5.745, 18.315], [3.735, 1.094, 21.601], [7.571, 1.467, 17.725], [5.539, 1.677, 19.891], [2.082, 2.695, 21.869], [5.565, 4.579, 22.934], [0.278, 3.93, 17.319], [0.294, 0.269, 23.464], [5.545, 7.099, 22.235], [3.805, 6.752, 24.178], [7.15, 7.222, 16.885], [0.3, 9.189, 24.766], [0.419, 6.245, 20.55], [0.212, 0.318, 19.709], [7.294, 9.192, 24.766], [1.978, 9.91, 19.135], [2.064, 4.577, 22.936], [0.305, 6.748, 24.184], [7.282, 3.658, 21.404], [7.32, 5.563, 22.437], [0.324, 3.622, 21.434], [4.024, 7.142, 16.759], [2.028, 1.936, 19.876], [5.554, 9.672, 22.905], [7.294, 0.535, 19.525], [0.251, 8.891, 20.706], [0.285, 5.563, 18.686], [5.545, 8.099, 20.514], [5.561, 2.636, 21.79], [2.051, 8.002, 24.046], [1.147, 10.256, 14.821], [9.085, 4.496, 19.238], [7.246, 9.099, 20.574], [9.058, 7.096, 22.239], [9.048, 9.666, 22.92], [2.037, 8.013, 20.316], [7.965, 10.161, 14.768], [7.782, 3.819, 12.469], [0.602, 8.866, 16.817], [1.02, 7.931, 13.586], [4.009, 7.274, 14.119], [7.856, 4.267, 17.047], [3.272, 0.922, 14.829], [7.648, 6.044, 14.202], [5.035, 0.082, 11.63], [8.407, 2.548, 14.709], [5.904, 2.847, 16.271], [0.212, 3.438, 14.515], [9.007, 1.866, 19.867], [9.312, 6.969, 18.512]]}, "structure_after_r2SCAN": {"cell_angstrom": [10.5, 10.5, 30.0], "elements": "Si O Si O O O O Si Si Si O Si Si O O O O O Si O O O Si Si O O Si O O Si Si O Si O O O O O Si O O Si O O O O O Si Si O O O O Si Si O O O O O O Si Si O O O O Si O Si O O O Hf Hf O Hf Hf O Hf Hf O O O O O O O O O Hf Hf Hf O O O O O O O Hf Hf Hf Hf O O O O Hf O O O Hf O O Hf O O O O O Hf O O O O O Hf O O O O Hf O Hf Hf Hf Hf O O O O O Hf Ba O Tl O Ba O Tl Tl Ba O Ba Tl O O", "tags": "11111001000011011001110101010110000100111000010100101100000111001011101122211121121121111122211112121112121211111212221211212212111211111211122111111111111111", "positions_angstrom": [[6.323, 6.77, 9.803], [5.126, 9.625, 14.73], [7.913, 2.48, 13.346], [0.364, 10.268, 12.228], [5.091, 1.857, 10.132], [4.228, 0.771, 6.181], [3.615, 0.023, 8.536], [9.915, 6.576, 10.221], [8.544, 1.323, 6.297], [1.654, 8.799, 6.801], [7.317, 7.693, 6.278], [6.32, 3.353, 6.333], [7.816, 8.869, 11.107], [7.329, 3.33, 10.002], [10.498, 6.438, 8.722], [7.728, 9.082, 12.66], [2.09, 5.515, 13.1], [3.289, 8.769, 6.632], [4.272, 9.977, 7.151], [6.443, 8.184, 10.555], [7.542, 10.338, 10.308], [10.072, 5.688, 13.617], [1.027, 1.058, 6.012], [5.847, 2.972, 9.368], [3.034, 5.487, 8.198], [2.691, 3.202, 11.667], [7.544, 6.204, 6.921], [9.001, 7.907, 10.501], [8.376, 9.32, 8.161], [1.493, 9.485, 13.12], [7.759, 4.496, 11.009], [3.107, 3.1, 7.307], [0.102, 6.146, 7.143], [7.594, 2.522, 5.748], [7.888, 10.376, 5.881], [9.127, 5.199, 10.541], [9.104, 5.886, 6.614], [1.35, 9.315, 8.343], [1.664, 2.637, 10.54], [9.851, 0.459, 10.0], [0.644, 6.637, 11.249], [2.081, 4.222, 7.842], [1.308, 1.248, 7.618], [0.946, 4.78, 6.835], [2.177, 1.953, 5.234], [0.289, 2.435, 11.385], [8.712, 1.345, 7.942], [3.221, 4.625, 12.268], [7.343, 9.203, 6.881], [6.665, 4.953, 6.341], [4.453, 4.602, 13.247], [1.139, 9.95, 5.754], [2.948, 9.453, 12.451], [3.981, 5.553, 9.474], [8.544, 0.18, 9.065], [5.803, 9.532, 7.273], [6.145, 2.661, 7.812], [0.892, 7.412, 6.493], [7.179, 6.339, 8.5], [6.658, 5.711, 11.005], [1.506, 3.638, 9.275], [10.059, 0.976, 11.541], [2.012, 0.276, 8.729], [4.918, 3.121, 5.496], [3.368, 5.605, 10.962], [10.025, 1.533, 5.652], [2.02, 1.104, 10.115], [0.75, 6.442, 12.859], [5.01, 4.354, 9.365], [3.613, 2.255, 6.007], [4.796, 6.924, 9.323], [8.801, 1.367, 12.487], [1.488, 10.066, 22.186], [8.494, 8.394, 23.316], [-0.246, 5.958, 21.707], [1.868, 4.846, 17.862], [8.477, 3.076, 21.076], [8.494, 3.234, 17.013], [8.503, 4.968, 22.213], [3.31, 6.255, 17.771], [4.949, 8.736, 16.454], [6.744, 7.149, 23.444], [1.337, 7.425, 17.834], [6.801, 1.523, 20.901], [4.992, 2.002, 22.89], [-0.299, 1.46, 20.88], [4.909, 10.227, 17.955], [4.983, 7.532, 18.168], [-0.312, 1.793, 17.155], [4.937, 5.116, 17.524], [3.235, 0.667, 22.723], [6.736, 0.666, 22.734], [4.991, 8.403, 23.309], [3.25, 9.498, 19.889], [3.261, 4.058, 20.67], [6.492, 1.805, 13.593], [2.968, 1.908, 16.98], [3.246, 9.589, 24.026], [8.472, 10.201, 18.321], [8.494, 1.998, 22.906], [8.419, 8.36, 19.531], [1.338, 2.991, 17.311], [3.266, 0.895, 18.828], [3.254, 5.961, 21.706], [3.14, 6.787, 19.761], [1.493, 2.002, 22.888], [6.861, 6.775, 19.719], [1.483, 7.495, 21.509], [6.777, 6.106, 17.631], [3.171, 1.499, 20.88], [6.977, 1.81, 16.963], [4.984, 2.064, 19.181], [1.518, 3.09, 21.14], [5.004, 4.975, 22.203], [-0.228, 4.322, 16.617], [-0.267, 0.664, 22.733], [4.984, 7.494, 21.503], [3.244, 7.147, 23.446], [6.601, 7.664, 16.239], [-0.26, 9.584, 24.034], [-0.161, 6.635, 19.821], [-0.363, 0.709, 18.954], [6.733, 9.587, 24.034], [1.426, 10.273, 18.401], [1.503, 4.972, 22.204], [-0.256, 7.143, 23.453], [6.723, 4.059, 20.67], [6.759, 5.959, 21.706], [-0.237, 4.027, 20.672], [3.538, 7.393, 16.035], [1.462, 2.299, 19.151], [4.993, 10.067, 22.174], [6.758, 0.965, 18.812], [-0.316, 9.288, 19.957], [-0.306, 5.907, 17.981], [4.988, 8.541, 19.814], [5.004, 3.039, 21.069], [1.49, 8.398, 23.314], [1.493, 10.211, 14.571], [8.472, 4.844, 18.375], [6.702, 9.513, 19.862], [8.497, 7.491, 21.508], [8.488, 10.062, 22.188], [1.482, 8.402, 19.6], [7.696, 10.293, 14.962], [7.89, 3.893, 12.508], [0.263, 9.024, 16.218], [1.038, 7.928, 13.454], [4.237, 7.392, 13.388], [7.287, 4.739, 16.194], [3.274, 1.071, 14.449], [7.749, 6.256, 14.002], [5.196, 0.232, 11.783], [8.649, 2.709, 14.782], [5.216, 3.392, 15.561], [0.432, 3.514, 14.242], [8.451, 2.26, 19.07], [8.768, 7.341, 17.787]]}, "run_times": ["melt and quench of 2 cells with the learned potential PET-MAD, 64 runs (158 atoms): 1,939 to 5,186 s each on 4 vCPUs (AMD EPYC, Intel Xeon).", "r²SCAN relaxation, 123 runs (158 atoms): 122 to 1,612 s each on 16 vCPUs (AMD EPYC, Intel Xeon).", "HSE06 single point, 4 runs (158 atoms): 371 to 1,193 s each on 16 vCPUs (AMD EPYC, Intel Xeon)."]}